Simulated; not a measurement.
{"formula": "Pb2ThCl8", "space_group": "Cm", "property": "refractive index and optical absorption", "method": {"name": "r²SCAN+rVV10 by independent particles, moved to HSE06's gap, without excitons, local fields, phonons or spin–orbit coupling", "program": "dft", "known_error": "In our tests on 54 crystals with direct gaps over 1.2 eV, it missed the refractive index measured below the gap by 3% on average, while Abbe numbers were about a quarter too high, and absorption near the edge was often only half the measured."}, "notes": ["If p, d or f levels of Pb form a band edge, spin–orbit coupling mixes them, which can brighten a weak or forbidden transition, though not one that parity forbids.", "The onsets share the error of HSE06's gap. In our tests on ten halides of Tl or Pb, HSE06 without spin–orbit coupling missed the measured gap by 0.3 eV on average, either way.", "In our tests on five halides of Tl or Pb, HSE06's gap with the coupling was 0.4 to 1.0 eV narrower than the measured one.", "Coordinates of k are in the reciprocal axes of the conventional cell.", "The remaining notes are on the crystal's structure and ground state.", "Without spin–orbit coupling, the gap in r²SCAN+rVV10 of a halide of Tl or Pb is typically about 10% too narrow.", "With spin–orbit coupling a gap in r²SCAN+rVV10 is usually too narrow, so it needn't be nearer the real one than the gap without."], "caution": "Some of these results are doubtful; see the notes after them.", "structure": {"cell": {"a": 8.482, "b": 12.889, "c": 6.088, "beta": 117.36}, "sites": [["Pb", "4b", 0, 0.1856, 0], ["Th", "2a", 0.4975, 0, 0.7489], ["Cl", "2a", 0.1629, 0, 0.3263], ["Cl", "2a", 0.8174, 0, 0.7046], ["Cl", "4b", 0.2286, 0.3725, 0.1486], ["Cl", "4b", 0.2885, 0.1259, 0.8912], ["Cl", "4b", 0.4925, 0.1886, 0.5365]], "relaxed_in": "r²SCAN+rVV10", "starting_structure": "a calculated one from the Alexandria database"}, "values": {"refractive_index_at_long_wavelengths": 2.06, "electronic_permittivity": 4.22, "refractive_index_at_589_nm": 2.12, "refractive_index_at_589_nm_by_polarisation": {"perpendicular to the ab plane": 2.01, "along a": 2.13, "along b": 2.2}, "birefringence_at_long_wavelengths": 0.175, "birefringence_at_589_nm": 0.195, "abbe_number": 24, "onset_of_direct_absorption_at_1_per_μm_eV": 4.78, "onset_above_band_gap_eV": 0.49, "onset_of_direct_absorption_at_10_per_μm_eV": 4.97, "direct_absorption_at_589_nm_per_μm": 0, "efficiency_of_an_ideal_solar_cell_0.5_μm_thick_by_direct_absorption_percent": 0.0}, "ground_state": {"method": "r²SCAN+rVV10", "program": "dft", "energy_above_hull_meV_per_atom": 40, "magnetic_order": "none"}, "notes_on_the_results": {"notes": ["Every transition is moved up by 0.69 eV, which makes the least direct gap 4.33 eV, as in HSE06. The band gap in HSE06 is 4.30 eV, and without phonons nothing is absorbed between the two.", "The transition across r²SCAN+rVV10's least direct gap, at a point near k = (0.44, 0.01, 0.07), is weak: its Kane energy 2|p|²/m is 0.04 eV, as a mean over polarisations. The first transition at that point whose mean Kane energy is 1 eV or more lies 0.83 eV higher.", "Direct absorption that is under 1 per μm, but can still matter in a thick piece, begins at the least direct gap of 4.33 eV.", "The polarisations' onsets lie close together: their spread, from where one reaches 1 per μm to where all do, is 0.07 eV.", "Up to 11 eV, the mean ε₂, smoothed by 0.1 eV, has a peak of 7.3 at 6.6 eV.", "Spin–orbit coupling, which is left out, narrows the least direct gap by 0.50 eV, and may move the onsets by as much."]}, "run_times": {"this_property": ["HSE06 single point with band energies (11 atoms, 3×3×3 k-mesh, bands at 8 k-points): 39 s on 16 vCPUs (Intel Xeon).", "r²SCAN+rVV10 single point with independent-particle optics (11 atoms, 60 k-points, 30-point k-mesh for the optics, 114 bands, k·p interpolation between the k-points): 82 s on 4 vCPUs (Intel Xeon).", "r²SCAN+rVV10 single point with independent-particle optics (11 atoms, 60 k-points, 1 k-point for the optics, 39 empty bands): 52 s on 4 vCPUs (Intel Xeon).", "Together these used 19 vCPU-minutes."]}}